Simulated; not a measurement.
{"formula": "Ti3PdO", "space_group": "I4/mcm", "property": "a calculation that gave no result", "of": {"calculation": "magnetocrystalline anisotropy", "settings": {"functional": "r2SCAN", "self-consistent": false}}, "method": {"name": "magnetocrystalline anisotropy, for the crystal as relaxed in r²SCAN", "program": "dft"}, "caution": "The crystal's structure or ground state is in some doubt; see the notes after the results.", "structure": {"cell": {"a": 5.67, "c": 8.5}, "sites": [["Ti", "4a", 0, 0, 0.25], ["Ti", "8h", 0.203, 0.703, 0], ["Pd", "4b", 0, 0.5, 0.25], ["O", "4c", 0, 0, 0]], "relaxed_in": "r²SCAN", "starting_structure": "a calculated one from the Materials Project"}, "ground_state": {"method": "r²SCAN", "program": "dft", "energy_above_hull_meV_per_atom": 20, "magnetic_order": "ferromagnetic", "kind_of_order_is_decided_in_this_method": false}, "notes_on_the_results": {"notes": ["The anisotropy is not settled, since the spins' response to spin–orbit coupling could not be solved.", "The remaining notes are on the crystal's structure and ground state.", "The magnetic order is undecided, since the lowest states are too close to rank with confidence. DFT often gives a metal weak moments that the real one lacks, so this one's may not be real."]}, "run_times": {"this_calculation": ["r²SCAN single point with force-theorem magnetic anisotropy, stopped by an error (10 atoms, 7×7×7 k-mesh, spin-polarised): 34 s on 16 vCPUs (AMD EPYC)."]}}